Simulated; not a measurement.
{"formula": "YNiGe3", "space_group": "Cmmm", "property": "electron–phonon coupling and superconductivity", "method": {"name": "Harmonic phonons and their coupling to the electrons by linear response in r²SCAN, without spin–orbit coupling, and then the isotropic Eliashberg equations, with an assumed μ* of 0.13, the conventional value (arXiv:cond-mat/9604124), which we take at the phonons' root mean square energy", "program": "dft", "known_error": "In our tests on 39 superconductors it gave 0.3 to 5.5 times the measured transition temperature, and typically 1.3 times, on 20 its λ was typically 1.5 times the value inferred from experiment, and a few metals that hardly superconduct, or don't, got transitions of up to 12 K."}, "notes": ["The mesh of phonons stands for a supercell 12 Å wide. The electrons' smearing of 0.4 eV, with which the phonons were calculated, can hide a weak charge-density wave. For the sums over the Fermi surface, the phonons and their coupling were interpolated onto a much denser mesh.", "Our own script gets the gap at 0 K, which is Δ and not 2Δ, from the isotropic transition by Mitrović's fit, the coherence length from that gap, and the penetration depth from λ and the plasma energy, as means over directions for a crystal without defects."], "caution": "Some of these results are doubtful; see the notes after them.", "structure": {"cell": {"a": 4.073, "b": 21.48, "c": 4.082}, "sites": [["Y", "4i", 0, 0.1685, 0], ["Ni", "4j", 0, 0.39, 0.5], ["Ge", "4i", 0, 0.4428, 0], ["Ge", "4j", 0, 0.0574, 0.5], ["Ge", "4j", 0, 0.2837, 0.5]], "relaxed_in": "r²SCAN", "starting_structure": "a calculated one from the Materials Project"}, "values": {"electron_phonon_coupling_lambda": 0.43, "lambda_by_the_element_that_moves": {"Y": 0.09, "Ni": 0.06, "Ge": 0.28}, "three_lowest_branches_share_of_lambda_percent": 19, "most_strongly_coupled_share_of_the_zone_that_gives_half_of_lambda_percent": 35, "superconducting_temperature_K": 0.44, "superconducting_temperature_at_other_mu_star_K": {"0.10": 0.9, "0.16": 0.17}, "superconducting_temperature_anisotropic_K": 0.74, "superconducting_temperature_by_mcmillans_formula_K": 0.5, "superconducting_temperature_by_allen_and_dynes_formula_K": 0.51, "superconducting_gap_meV": 0.067, "london_penetration_depth_nm": 57, "coherence_length_nm": 1500, "sommerfeld_coefficient_with_phonon_enhancement_mJ_per_K2_per_mol_of_formula_units": 4.1, "states_of_both_spins_at_fermi_level_per_eV_per_atom": 0.24, "plasma_energy_eV": 4.2, "root_mean_square_fermi_speed_1e6_m_per_s": 0.7, "coupling_weighted_logarithmic_mean_phonon_energy_meV": 13, "coupling_weighted_root_mean_square_phonon_energy_meV": 16, "lambda_times_mean_square_phonon_energy_meV2": 110, "phonon_energy_below_which_half_of_lambda_lies_meV": 12, "highest_phonon_energy_meV": 39}, "measured": ["The measured superconducting critical temperature is 0.46 K, by electrical resistivity and heat capacity, on a polycrystal (Pikul and Gnida, arXiv:1103.0635, 2011).", "The measured Sommerfeld coefficient is 3.6 mJ/K² per mole of formula units, from the heat capacity, on a single crystal (Mun et al., arXiv:1007.4245, 2010).", "A measured coefficient includes the enhancement of the electrons' mass by phonons and by spin fluctuations.", "Measured: Sommerfeld coefficient 0.72 mJ/(K² mol of atoms) (from the heat capacity, on a single crystal)."], "ground_state": {"method": "r²SCAN", "program": "dft", "energy_above_hull_meV_per_atom": 0, "magnetic_order": "none"}, "notes_on_the_results": {"notes": ["The anisotropic transition temperature is from equations that let the gap vary over the Fermi surface, and follow the density of states away from the Fermi level. At a quarter of that temperature, the middle 90% of the states at the Fermi level have gaps of 0.030 to 0.145 meV, a spread of 124% of their mean. With a transition under 1 K, that spread is unsure, and isn't among the values.", "With an eighth of the points on the mesh for the Fermi surface, λ comes out 3% lower, and the transition within 0.1 K. The full mesh's density of states is within 3% of the converged one. The phonons' own mesh wasn't refined. The phonons were calculated directly at none of the wavevectors that would double the primitive cell, so an instability there could be missed."]}, "run_times": {"this_property": ["r²SCAN single point, 2 runs (10 atoms): 10 s (60 k-points) and 19 s (560 k-points) on 4 vCPUs (AMD EPYC).", "r²SCAN relaxation (10 atoms, 243 k-points, 3 steps): 10 s on 16 vCPUs (AMD EPYC).", "r²SCAN DFPT electron–phonon coupling with its ground state, Boltzmann resistivity and Eliashberg equations (10 atoms, 243 k-points, 9-point q-mesh, 4,608-point fine k- and q-mesh): 87 min on 60 vCPUs (Intel Xeon).", "Together these used 87 vCPU-hours."]}}